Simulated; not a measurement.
{"formula": "Fe4RhPt", "space_group": "Cmmm", "property": "magnetic moments under pressure", "method": {"name": "r²SCAN, from cells of slightly less and more volume with the shape and atoms relaxed, at 0 K", "program": "dft", "known_error": "In our tests of r²SCAN on three strongly magnetic metals, the net moment's fall with pressure was within 12% of the measured one in two of them, but three times too small in YFe₂, and in 29 crystals whose d ln m/d ln V was 1 or more, another meta-GGA found no magnetic order in half, and typically differed by a factor of two in the rest."}, "notes": ["The values leave out spin–orbit coupling.", "The remaining notes are on the crystal's structure and ground state.", "r²SCAN puts the magnetic metals Cr, Fe and Co too low in energy beside many of their compounds, so one that has been made can seem unstable, most of all where that element is among its competing phases.", "The magnetic orders were compared without spin–orbit coupling, which is strong on Rh, and can change which is lowest.", "r²SCAN can give a metal moments that are too large, or that the real one lacks, and can choose the wrong order."], "structure": {"cell": {"a": 4.12, "b": 9.213, "c": 4.12}, "sites": [["Fe", "4i", 0, 0.3265, 0], ["Fe", "4j", 0, 0.1737, 0.5], ["Rh", "2a", 0, 0, 0], ["Pt", "2c", 0.5, 0, 0.5]], "relaxed_in": "r²SCAN", "starting_structure": "a calculated one from the Alexandria database"}, "values": {"log_moment_slope_with_log_volume": 0.39, "hydrostatic_bulk_modulus_GPa": 201}, "ground_state": {"method": "r²SCAN", "program": "dft", "energy_above_hull_meV_per_atom": 15, "magnetic_order": "ferromagnetic"}, "notes_on_the_results": {"notes": ["With 2% less and more volume (steps of 0.02 in ln V), and the shape and atoms relaxed, in the same magnetic order, the pressure changes by +4.25 and −3.80 GPa, which is a bulk modulus of 201 GPa. Each 1% of volume changes a by 0.30%, b by 0.40% and c by 0.29%.", "The integral of the spin density's size, which is 2.45 μB per atom, changes by −0.73% when squeezed and by +0.82% when stretched, so d ln m/d ln V is 0.39. The net moment changes by −0.070 and +0.089 μB per formula unit."]}, "run_times": {"this_property": ["r²SCAN relaxation in a fixed cell, 6 runs (6 atoms, 1,152 k-points, spin-polarised): from 8 s (1 step) to 18 s (3 steps) on 16 vCPUs, summing to 74 s."]}}